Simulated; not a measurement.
{"formula": "K2Sc2PaS6", "space_group": "C2/m", "property": "relaxed structure and formation energy", "method": {"name": "r²SCAN+rVV10", "program": "dft", "known_error": "On compounds of Pa to Cm in our tests, with or without rVV10, it missed over 50 measured formation enthalpies by 0.07 to 0.08 eV per atom and 147 volumes by 2.2% on average. Its competing phases and elements may have used any of our builds. Put on one zero, their energies agreed within 0.13 meV per atom in nine of ten, but about one magnetic run in fifty ended in another state."}, "notes": ["A learned potential took the relaxation's first steps, and DFT finished it. No distortion of lower symmetry was looked for, except any that an order of spins or orbitals brings, so the crystal may be unstable against one.", "The values with spin–orbit coupling rest on a further run, with no atom moved and the spins started along c. All the others leave it out. With Pa to Cm we haven't tested the coupling's effect on the formation energy against measurement, and it can differ much between functionals and between programs.", "The hull is built from a list of measured and predicted phases of these elements, in the same method. Most of those were relaxed by a learned potential and then loosely by DFT, which in a few left the potential's cell as it was.", "In our tests the cohesive energies of 22 transition metals missed by 0.4 eV per atom on average, and a compound carries its elements' errors in proportion.", "In our tests the cohesive energies of Th to Cm missed by up to 1 eV per atom.", "A label such as S1 counts that element's sites, in the structure's order.", "The formation energy is relative to bcc K, hcp Sc (ferromagnetic in r²SCAN+rVV10, unlike the real metal; the moments lower that metal by about 40 meV per Sc atom), tetragonal Pa and orthorhombic S₈.", "Our list of phases has no other structure of this formula, so none was compared.", "Few compounds of Pa have been made, so a missing competing phase is likelier than usual.", "A partly filled 5f shell has several states in r²SCAN, and a calculation can end in one that is up to 0.1 eV per atom above the lowest, with another gap and another ranking of the magnetic orders.", "The moments on protactinium are the spins alone, without the orbital moment, which opposes the spin and is usually as large or larger. The real moments on protactinium, and their order, may be quite different, or they may vanish.", "Protactinium has no stable isotope, so this crystal is radioactive.", "Its two gaps alone don't show whether spin–orbit coupling has inverted the bands.", "With spin–orbit coupling a gap in r²SCAN+rVV10 is usually too narrow, unless the bands are inverted, so it needn't be nearer the real one than the gap without.", "r²SCAN+rVV10 can choose the wrong magnetic order, or give one to a crystal that really has none."], "caution": "Some of these results are doubtful; see the notes after them.", "structure": {"cell": {"a": 6.657, "b": 11.61, "c": 7.717, "beta": 106.7}, "sites": [["K", "4g", 0, 0.1657, 0], ["Sc", "4h", 0, 0.3334, 0.5], ["Pa", "2c", 0, 0, 0.5], ["S", "4i", 0.2815, 0, 0.3056], ["S", "8j", 0.2358, 0.1732, 0.6935]], "relaxed_in": "r²SCAN+rVV10", "before_relaxation": {"source": "a calculated one from the Alexandria database", "space_group": "C2/m", "cell": {"a": 6.662, "b": 11.596, "c": 7.863, "beta": 106.6}, "sites": [["K", "4g", 0, 0.1665, 0], ["Sc", "4h", 0, 0.3332, 0.5], ["Pa", "2c", 0, 0, 0.5], ["S", "4i", 0.2768, 0, 0.3087], ["S", "8j", 0.2335, 0.1708, 0.6911]]}}, "values": {"formation_energy_eV_per_atom": -2.004, "energy_above_hull_meV_per_atom": 19, "cohesive_energy_eV_per_atom": 5.24, "band_gap_eV": 0.28, "gap_is_direct": false, "least_direct_gap_eV": 0.35, "density_g_per_cm3": 3.44, "volume_Å3_per_atom": 25.97, "magnetic_order": "ferromagnetic", "kind_of_order_is_decided_in_this_method": false, "net_moment_μB_per_formula_unit": 1.0, "formation_energy_with_spin_orbit_eV_per_atom": -2.005, "band_gap_with_spin_orbit_eV": 0.17, "dimensions_of_bonding": 3, "is_polar": false, "nearest_neighbours_Å": {"Sc–S": 2.61, "Pa–S": 2.72, "K–S": 3.13}, "neighbours": {"K": "6 S (2 at 3.13, 2 at 3.19 and 2 at 3.20 Å)", "Sc": "6 S (2 at 2.61 and 4 at 2.62 Å) [ScS₆ octahedron, angles 85 to 93°]", "Pa": "6 S at 2.72 Å [PaS₆ octahedron, angles 85 to 95°]", "S1": "2 Sc at 2.62 Å, 1 Pa at 2.72 Å and 2 K at 3.20 Å", "S2": "2 Sc at 2.61 and 2.62 Å, 1 Pa at 2.72 Å and 2 K at 3.13 and 3.19 Å"}, "shortest_distances_of_other_pairs_Å": {"K–K": 3.85, "Sc–Pa": 3.85, "Sc–Sc": 3.85}, "lowest_mixture_of_other_formulas": [{"formula": "KScS2", "space_group": "R-3m", "share_of_atoms": 0.727, "formation_energy_eV_per_atom": -2.056}, {"formula": "PaS2", "space_group": "P-62m", "share_of_atoms": 0.273, "formation_energy_eV_per_atom": -1.935, "structure_is_by_analogy": true}], "energy_above_that_mixture_meV_per_atom": 19}, "notes_on_the_results": {"notes": ["Through its 6 S, Sc shares edges with 3 Sc and 3 Pa. Through its 6 S, Pa shares edges with 6 Sc. That count leaves out K.", "The relaxed crystal is itself among the listed phases, one from Alexandria.", "The magnetic order is undecided, since the lowest states are too close to rank with confidence.", "The band gap is indirect, from Γ to the zone-boundary point k = (0.5, 0.5, −0.5). Both edges of the gap belong to the majority spin. The least direct gap within one spin lies at the zone-boundary point k = (0, 1, 0). r²SCAN puts the filled 5f levels of protactinium too high and the empty ones too low, so the real gap may be much wider than r²SCAN's. Here k is in the reciprocal axes of the conventional cell."]}, "run_times": {"relaxation_and_ground_state": ["The learned potential PET-MAD, first guess at the structure, which DFT may not use (11 atoms): 10 s on 4 vCPUs (Intel Xeon).", "r²SCAN+rVV10 single point, 4 runs (11 atoms): from 15 s (45 k-points, light settings) to 24 s (48 k-points, spin-polarised, light settings) on 4 vCPUs (Intel Xeon), summing to 85 s.", "r²SCAN+rVV10 single point, 12 runs (spin-polarised): from 4 s (11 atoms, 60 k-points, light settings) to 57 s (44 atoms, 16 k-points, light settings) on 16 vCPUs, summing to 4.0 min.", "r²SCAN+rVV10 relaxation (11 atoms, 80 k-points, spin-polarised, 4 steps): 9 s on 16 vCPUs (AMD EPYC).", "r²SCAN+rVV10 single point with band energies, 4 runs (11 atoms, spin-polarised): from 9 s (45 k-points, bands at 12 k-points) to 18 s (160 k-points, bands at 36 k-points) on 16 vCPUs, summing to 49 s.", "r²SCAN+rVV10+SOC single point with band energies, 2 runs (11 atoms, 45 k-points): 12 s (bands at 12 k-points) and 49 s (with a search for the band edges over many further k-points) on 16 vCPUs.", "Together these used 1.7 vCPU-hours."]}}